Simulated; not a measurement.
{"material": "Dy on c-BN(110)", "family": "contacts to nitride semiconductors", "design": {"semiconductor": "c-BN", "face": "(110)", "contact": "Dy"}, "name": "Dy on c-BN(110)", "semiconductor": "c-BN", "semiconductor_face": "(110)", "contact": "Dy", "contact_structure": "hcp", "contact_space_group": "P6_3/mmc", "spin": "none, so any magnetic order is left out", "terminating_element": null, "segregated_element": null, "method": "Periodic cells of alternating semiconductor and contact, each with two interfaces and its own orientation of the contact, which takes the strain. The learned potential PET-MAD chose each cell's endings and arrangement. Our DFT code then relaxed all but the semiconductor's middle in r²SCAN (PAW, 480 eV). That build's own runs of the bulk crystals set its energies and levels against tables of the crystals' lattices, energies of formation and HSE06 band edges. Those tables and the comparison with measurements were made beforehand, with older builds of our DFT code. A barrier joins r²SCAN's Fermi level to the bulk's HSE06 band edges through the electrostatic potential in that middle, with spin–orbit coupling in the valence edge. It and the interface energy are means of the cell's two interfaces. The interface energy is against the bulk semiconductor and the strained contact, whose strain energy is r²SCAN's, at the chemical potentials given, which are in the middle of any range that is left free, and against the pure element for any added atoms. What any stress in that crystal adds to their difference is taken out. The comparison with measurements doesn't test that strain energy. The interface energy with no reservoir has each cell at the potentials that favour it least, of those that the two crystals allow. A relaxation has settled once its forces are under 0.12 eV/Å and the next step promises under 0.03 eV, or once they are under 0.35 eV/Å and two steps have gained under 0.03 eV.", "check_against_measurements": {"summary": "This method failed its comparison with measurements on such contacts. Against published electron barriers of 13 contacts on GaN and AlN, it was 1.16 eV off (root mean square), though studies of n-type and p-type layers differ by more than that among themselves. Within one study, the difference between two contacts was 1.00 eV off, which is worse than the 0.42 eV of predicting none. AlGaN₂, BN, most compounds and interface energies are unchecked. That comparison came before the search was made to favour stoichiometric faces, and a rerun of most of its cases was still worse than predicting none. The calculated gaps of GaN and AlN are 3.15 and 5.61 eV, against a measured 3.43 (Liu et al., MRS Proceedings) and 6.02 (Physical Review B 82, 075208, 2010). So these values are this method's, and aren't known to be a real contact's.", "properties": {}}, "notes": ["the 4f electrons of Dy are held in the core, as for a trivalent atom", "every interface is clean and at 0 K; the search lets the outer 3 to 4 Å of each crystal mix, which for a reactive metal can take up most or all of the contact, as that may be only 11 Å thick", "the search is short and can miss the lowest arrangement, and the barriers have no image lowering or band bending", "the k-mesh is shifted to leave out the zone's centre, so states at a band's very edge aren't sampled; a negative barrier means that the Fermi level lies in the band, and its size is rough", "VASP supplied the band edges' small steps from the k-mesh to the true extrema, and the spin–orbit shift", "the learned potential was given Y in place of Dy", "in choosing the cells, any more or less N than a stoichiometric face has was priced at whichever end of the semiconductor's range of chemical potentials favours it least"], "caution": "Some of these results are doubtful; see the notes after them.", "electron_barrier_eV": 3.18, "hole_barrier_eV": 2.6, "hse06_band_gap_eV": 5.78, "interface_energy_J_per_m2": 0.69, "interface_energy_with_no_reservoir_J_per_m2": 1.84, "values_are": "means over the cells", "cells_without_a_result": 0, "barrier_standard_error_eV": 0.27, "barrier_standard_error_is": "from the 0.27 eV by which such a contact's cells usually scatter", "chemical_potentials_against_the_elements_eV": {"B": -1.32, "N": -1.32, "Dy": 0.0}, "cells": [{"contact_face": "(10-11)", "contact_strains_percent": [5.8, -6.3], "area_angstrom2": 46.2, "formula": "B62Dy20N67", "electron_barrier_eV": 3.18, "hole_barrier_eV": 2.6, "interface_energy_J_per_m2": 0.69, "k_mesh": [4, 4, 1], "largest_force_eV_per_angstrom": 0.263, "relaxation_settled": true, "thickest_mixed_layer_angstrom": 2.2, "contact_atoms": 20, "contact_atoms_over_3.6_angstrom_from_the_semiconductors": 7, "structure_from_the_learned_potential": {"lattice_angstrom": [[-5.11, 3.613, 0.0], [-2.555, -7.227, 0.0], [0.012, 2.951, 30.286]], "species": ["Dy", "Dy", "N", "N", "Dy", "Dy", "Dy", "Dy", "N", "N", "N", "N", "B", "B", "B", "B", "B", "N", "B", "N", "N", "N", "B", "B", "N", "B", "N", "B", "N", "N", "B", "N", "B", "N", "B", "B", "B", "N", "B", "N", "N", "N", "N", "B", "B", "B", "N", "N", "N", "N", "N", "B", "B", "B", "B", "B", "N", "N", "N", "N", "N", "B", "B", "B", "B", "B", "N", "N", "N", "N", "N", "B", "B", "B", "B", "B", "N", "N", "N", "N", "N", "B", "B", "B", "B", "B", "N", "N", "N", "N", "N", "B", "B", "B", "B", "B", "N", "N", "N", "N", "N", "B", "B", "B", "B", "B", "B", "B", "B", "N", "N", "N", "N", "N", "B", "B", "N", "B", "N", "N", "N", "B", "B", "B", "N", "B", "B", "B", "B", "N", "N", "N", "N", "N", "Dy", "Dy", "Dy", "Dy", "N", "Dy", "Dy", "Dy", "Dy", "Dy", "Dy", "Dy", "Dy", "Dy", "Dy"], "cartesian_positions_angstrom": [[-5.139, -1.006, -12.984], [-3.763, 2.643, -12.75], [-4.433, -5.242, -11.607], [-4.901, 2.967, -10.906], [-2.487, -5.702, -10.402], [-0.926, -2.48, -10.449], [-4.156, -1.699, -9.705], [-5.466, -4.677, -9.503], [-3.861, 0.597, -8.617], [-6.488, -2.689, -8.439], [-1.326, 0.829, -8.36], [-1.308, -2.702, -8.234], [-2.767, -3.321, -8.143], [-5.172, 0.08, -8.157], [-2.582, 0.075, -8.129], [-2.567, -7.025, -8.084], [-6.4, -1.836, -7.125], [-5.088, -1.012, -7.134], [-3.703, -1.952, -7.061], [-2.599, -4.504, -7.053], [-5.087, 2.705, -7.049], [-5.122, -4.594, -7.016], [-1.258, -1.809, -7.002], [-3.861, -5.401, -6.981], [-2.528, -0.916, -7.009], [-3.811, 1.935, -6.809], [-6.392, -2.704, -5.779], [-5.107, -3.612, -5.772], [-3.844, 0.875, -5.755], [-1.266, -2.726, -5.75], [-5.11, -0.03, -5.74], [-3.821, -6.343, -5.73], [-2.553, -3.634, -5.733], [-3.82, -2.738, -5.74], [-2.545, -0.013, -5.712], [-7.652, -3.585, -5.691], [-6.388, -1.812, -4.469], [-5.11, -0.916, -4.485], [-3.831, -1.814, -4.469], [-2.549, -0.915, -4.466], [-5.116, -4.511, -4.476], [-2.553, -4.526, -4.472], [-5.104, 2.706, -4.472], [-1.27, -1.819, -4.457], [-3.836, -5.413, -4.453], [-3.828, 1.815, -4.433], [-3.832, -2.71, -3.194], [-3.832, 0.903, -3.194], [-1.278, -2.71, -3.194], [-3.832, -6.323, -3.194], [-6.387, -2.71, -3.194], [-2.555, 0.0, -3.194], [-5.11, -3.613, -3.194], [0.0, 0.0, -3.194], [-2.555, -3.613, -3.194], [-5.11, 0.0, -3.194], [-2.555, -0.903, -1.916], [-5.11, -4.517, -1.916], [-5.11, 2.71, -1.916], [-2.555, -4.517, -1.916], [-5.11, -0.903, -1.916], [-3.832, -5.42, -1.916], [-3.832, -1.807, -1.916], [-6.387, -1.807, -1.916], [-1.278, -1.807, -1.916], [-3.832, 1.807, -1.916], [-3.832, -6.323, -0.639], [-3.832, -2.71, -0.639], [-6.387, -2.71, -0.639], [-1.278, -2.71, -0.639], [-3.832, 0.903, -0.639], [-2.555, -3.613, -0.639], [-2.555, 0.0, -0.639], [-5.11, 0.0, -0.639], [-2.555, -7.227, -0.639], [-5.11, -3.613, -0.639], [-2.555, -4.517, 0.639], [-2.555, -0.903, 0.639], [-5.11, -0.903, 0.639], [-5.11, 2.71, 0.639], [-5.11, -4.517, 0.639], [-1.278, -1.807, 0.639], [-3.832, -5.42, 0.639], [-3.832, 1.807, 0.639], [-6.387, -1.807, 0.639], [-3.832, -1.807, 0.639], [-1.278, -2.71, 1.916], [-3.832, -6.323, 1.916], [-3.832, 0.903, 1.916], [-6.387, -2.71, 1.916], [-3.832, -2.71, 1.916], [-2.555, -7.227, 1.916], [-2.555, -3.613, 1.916], [-5.11, -3.613, 1.916], [-5.11, 0.0, 1.916], [-2.555, 0.0, 1.916], [-5.11, 2.71, 3.194], [-2.555, -4.517, 3.194], [-5.11, -4.517, 3.194], [-5.11, -0.903, 3.194], [-2.555, -0.903, 3.194], [-6.387, -1.807, 3.194], [-1.278, -1.807, 3.194], [-3.832, -1.807, 3.194], [-3.832, 1.807, 3.194], [-3.832, -5.42, 3.194], [-2.55, -0.001, 4.434], [-5.113, -3.588, 4.432], [-5.115, 0.008, 4.447], [-3.818, 0.895, 4.455], [-6.382, -2.715, 4.47], [-1.296, -2.725, 4.476], [-1.296, 0.885, 4.483], [-3.833, -2.709, 4.492], [-2.555, -7.238, 4.483], [-2.563, -3.638, 4.491], [-5.111, 2.657, 5.678], [-3.847, 1.878, 5.662], [-2.566, -4.596, 5.692], [-5.109, -0.889, 5.751], [-5.13, -4.473, 5.741], [-6.415, -1.803, 5.755], [-3.835, -5.402, 5.765], [-1.261, -1.82, 5.771], [-2.548, -0.905, 5.785], [-3.82, -1.81, 5.805], [-2.558, 0.229, 6.764], [-5.105, 0.215, 6.772], [-5.138, -3.351, 6.796], [-3.828, 0.863, 7.066], [-3.898, -2.682, 7.113], [-1.141, -2.647, 7.119], [-6.324, -2.609, 7.147], [-3.981, -6.226, 7.175], [-2.482, -4.273, 7.937], [-5.168, 2.962, 7.959], [-4.793, -2.159, 9.143], [-2.732, 1.124, 9.274], [-3.955, -0.414, 10.168], [-5.643, 0.233, 11.406], [-7.065, -3.463, 11.528], [-3.84, -4.404, 11.947], [-2.624, -0.866, 11.928], [-3.773, 1.556, 14.261], [-5.092, -2.103, 14.206], [-3.252, -6.626, 14.799], [-1.946, -3.026, 14.757], [-3.219, -0.742, 17.321], [-4.373, -4.285, 17.57]]}, "structure_relaxed_in_r2scan": {"lattice_angstrom": [[-5.11, 3.613, 0.0], [-2.555, -7.227, 0.0], [-0.258, 2.738, 30.091]], "species": ["Dy", "Dy", "N", "N", "Dy", "Dy", "Dy", "Dy", "N", "N", "N", "N", "B", "B", "B", "B", "B", "N", "B", "N", "N", "N", "B", "B", "N", "B", "N", "B", "N", "N", "B", "N", "B", "N", "B", "B", "B", "N", "B", "N", "N", "N", "N", "B", "B", "B", "N", "N", "N", "N", "N", "B", "B", "B", "B", "B", "N", "N", "N", "N", "N", "B", "B", "B", "B", "B", "N", "N", "N", "N", "N", "B", "B", "B", "B", "B", "N", "N", "N", "N", "N", "B", "B", "B", "B", "B", "N", "N", "N", "N", "N", "B", "B", "B", "B", "B", "N", "N", "N", "N", "N", "B", "B", "B", "B", "B", "B", "B", "B", "N", "N", "N", "N", "N", "B", "B", "N", "B", "N", "N", "N", "B", "B", "B", "N", "B", "B", "B", "B", "N", "N", "N", "N", "N", "Dy", "Dy", "Dy", "Dy", "N", "Dy", "Dy", "Dy", "Dy", "Dy", "Dy", "Dy", "Dy", "Dy", "Dy"], "cartesian_positions_angstrom": [[-4.938, -0.806, -12.886], [-3.52, 2.905, -12.634], [-4.195, -4.987, -11.545], [-4.83, 3.272, -10.955], [-2.227, -5.414, -10.274], [-0.686, -2.241, -10.374], [-3.852, -1.538, -9.679], [-5.266, -4.464, -9.387], [-3.861, 0.874, -8.361], [-6.475, -2.667, -8.37], [-1.298, 0.907, -8.341], [-1.33, -2.672, -8.239], [-2.718, -3.352, -8.148], [-5.176, 0.108, -8.206], [-2.547, 0.11, -8.211], [-2.574, -6.99, -8.069], [-6.383, -1.812, -7.1], [-5.087, -0.953, -7.1], [-3.753, -1.857, -7.024], [-2.587, -4.482, -7.031], [-5.108, 2.726, -7.048], [-5.115, -4.578, -6.999], [-1.276, -1.77, -7.017], [-3.853, -5.373, -6.992], [-2.543, -0.877, -7.016], [-3.817, 1.83, -6.997], [-6.388, -2.711, -5.77], [-5.111, -3.627, -5.795], [-3.843, 0.889, -5.748], [-1.268, -2.712, -5.747], [-5.103, -0.008, -5.735], [-3.824, -6.327, -5.731], [-2.556, -3.614, -5.736], [-3.827, -2.713, -5.748], [-2.552, 0.013, -5.722], [-7.66, -3.596, -5.718], [-6.387, -1.816, -4.485], [-5.113, -0.915, -4.474], [-3.835, -1.812, -4.474], [-2.554, -0.91, -4.466], [-5.11, -4.516, -4.467], [-2.549, -4.519, -4.465], [-5.107, 2.707, -4.467], [-1.274, -1.814, -4.47], [-3.831, -5.415, -4.467], [-3.83, 1.809, -4.466], [-3.832, -2.71, -3.194], [-3.832, 0.903, -3.194], [-1.278, -2.71, -3.194], [-3.832, -6.323, -3.194], [-6.387, -2.71, -3.194], [-2.555, 0.0, -3.194], [-5.11, -3.613, -3.194], [0.0, 0.0, -3.194], [-2.555, -3.613, -3.194], [-5.11, 0.0, -3.194], [-2.555, -0.903, -1.916], [-5.11, -4.517, -1.916], [-5.11, 2.71, -1.916], [-2.555, -4.517, -1.916], [-5.11, -0.903, -1.916], [-3.832, -5.42, -1.916], [-3.832, -1.807, -1.916], [-6.387, -1.807, -1.916], [-1.278, -1.807, -1.916], [-3.832, 1.807, -1.916], [-3.832, -6.323, -0.639], [-3.832, -2.71, -0.639], [-6.387, -2.71, -0.639], [-1.278, -2.71, -0.639], [-3.832, 0.903, -0.639], [-2.555, -3.613, -0.639], [-2.555, 0.0, -0.639], [-5.11, 0.0, -0.639], [-2.555, -7.227, -0.639], [-5.11, -3.613, -0.639], [-2.555, -4.517, 0.639], [-2.555, -0.903, 0.639], [-5.11, -0.903, 0.639], [-5.11, 2.71, 0.639], [-5.11, -4.517, 0.639], [-1.278, -1.807, 0.639], [-3.832, -5.42, 0.639], [-3.832, 1.807, 0.639], [-6.387, -1.807, 0.639], [-3.832, -1.807, 0.639], [-1.278, -2.71, 1.916], [-3.832, -6.323, 1.916], [-3.832, 0.903, 1.916], [-6.387, -2.71, 1.916], [-3.832, -2.71, 1.916], [-2.555, -7.227, 1.916], [-2.555, -3.613, 1.916], [-5.11, -3.613, 1.916], [-5.11, 0.0, 1.916], [-2.555, 0.0, 1.916], [-5.11, 2.71, 3.194], [-2.555, -4.517, 3.194], [-5.11, -4.517, 3.194], [-5.11, -0.903, 3.194], [-2.555, -0.903, 3.194], [-6.387, -1.807, 3.194], [-1.278, -1.807, 3.194], [-3.832, -1.807, 3.194], [-3.832, 1.807, 3.194], [-3.832, -5.42, 3.194], [-2.548, 0.003, 4.441], [-5.109, -3.588, 4.448], [-5.119, 0.013, 4.445], [-3.817, 0.899, 4.456], [-6.378, -2.711, 4.471], [-1.293, -2.72, 4.477], [-1.293, 0.891, 4.483], [-3.827, -2.702, 4.492], [-2.552, -7.23, 4.492], [-2.559, -3.634, 4.503], [-5.103, 2.668, 5.68], [-3.845, 1.879, 5.679], [-2.567, -4.599, 5.701], [-5.108, -0.877, 5.747], [-5.125, -4.476, 5.757], [-6.417, -1.802, 5.761], [-3.826, -5.407, 5.764], [-1.248, -1.812, 5.765], [-2.54, -0.903, 5.787], [-3.82, -1.801, 5.815], [-2.562, 0.235, 6.758], [-5.091, 0.228, 6.77], [-5.132, -3.336, 6.81], [-3.825, 0.873, 7.069], [-3.908, -2.65, 7.119], [-1.121, -2.625, 7.115], [-6.318, -2.598, 7.158], [-3.988, -6.234, 7.194], [-2.508, -4.184, 7.918], [-5.149, 2.998, 7.948], [-4.852, -2.085, 9.17], [-2.722, 1.168, 9.299], [-4.093, -0.277, 10.128], [-5.776, 0.354, 11.356], [-7.092, -3.378, 11.562], [-3.923, -4.364, 11.937], [-2.819, -0.747, 12.024], [-3.855, 1.676, 14.183], [-5.158, -2.06, 14.124], [-3.385, -6.581, 14.788], [-2.011, -2.96, 14.709], [-3.29, -0.722, 17.204], [-4.381, -4.26, 17.655]]}}], "notes_on_the_results": {"notes": ["in cell 1 one or more of the contact's atoms have at least four N neighbours, as in their nitride, which the mixed layer's thickness can miss; the barrier is that of this reacted interface", "in cell 1 the two interfaces together hold much more N than the semiconductor's formula gives, as the search could add and remove atoms; a real contact with less N to draw on could have another barrier", "a thin film of so reactive a metal may not keep the strain whose energy is taken out of the interface energy, and that strain energy is worth about 0.1 J/m², or 21% of the interface energy", "in its cell the two crystals have mixed, so the interface isn't abrupt: the barrier there is that of the mixed layer found, and not of the contact's own crystal and face, and the interface energy includes the heat of that reaction, as far as this thin cell and short search let it go", "the search could add or remove atoms at the chemical potentials given, as if from a reservoir, and the interface energy includes what that gained; had the two crystals been their only source, with pure elements left over, the same cells would give 1.84 J/m², or less if those elements reacted in turn", "the bulk lattices, and any relaxation that isn't's, with its printed forces, are from older builds, which hold a lanthanide's 4f shell in the core by other PAW files: pslibrary's, with an added f projector"]}, "run_times": ["structure search with the learned potential PET-MAD (149 atoms): 761 s on 16 vCPUs (AMD EPYC).", "r²SCAN relaxation in our DFT code (149 atoms): 246 s on 16 vCPUs (Intel Xeon).", "r²SCAN single point of a contact's cell in our DFT code (149 atoms): 51 s on 16 vCPUs (Intel Xeon).", "r²SCAN single point of the bulk semiconductor in our DFT code (2 atoms): 2 s on 16 vCPUs (AMD EPYC).", "r²SCAN single points of the bulk references in our DFT code, 2 runs (2 to 12 atoms): 3 to 4 s each on 8 vCPUs (AMD EPYC).", "r²SCAN single points of the bulk references in our DFT code, 2 runs (2 atoms): 4 to 7 s each on 16 vCPUs (AMD EPYC).", "r²SCAN relaxation of the bulk contact, strained and unstrained, in our DFT code (2 atoms): 99 s on 4 vCPUs (Intel Xeon)."]}